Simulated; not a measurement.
{"formula": "Ga3AlO6", "space_group": "P-1", "property": "point defect", "of": {"defect": "interstitial O"}, "method": {"name": "r²SCAN supercell at one k-point, searched from several starting structures in PBEsol, corrected for its size, and set against HSE06's band edges", "program": "VASP 6.6.1, with our DFT code for the band edges and the permittivity, our DFT code for the search for higher spins, and pydefect 0.10.1 for the correction", "known_error": "This sort of defect wasn't checked systematically, but donors' levels deeper than 0.1 eV were 0.4 eV from measured ones on average, and anion vacancies' 0.6 eV; formation energies were 0.5 eV off for Schottky and Frenkel pairs, nearly all in halides, and a like calculation of neutral oxygen vacancies was 0.8 eV off."}, "notes": ["Charges from +2 to −2 were calculated, in a supercell of 100 atoms whose images lie 10.4 Å apart. There, at one mean-value k-point, away from Γ, VASP relaxed 16 defect structures with PBEsol, and then, with r²SCAN, the best at each charge that the defect held. A relaxation stops, often at its first step in the second functional, once it is predicted to gain under 4 meV more in the first or 8 meV in the second, and that gain is counted. One that runs out of steps may have up to 50 meV left. The size correction (after Kumagai and Oba) uses a static permittivity of 9.2 to 11.9 by axis.", "O₂ is taken as no richer than at 1000 K and 1 bar, and all else is at 0 K.", "The remaining notes are on the crystal's structure and ground state.", "The gap in r²SCAN is typically 20 to 30% too narrow, by our tests."], "caution": "Some of these results are doubtful; see the notes after them.", "structure": {"cell": {"a": 6.001, "b": 6.244, "c": 6.498, "alpha": 71.31, "beta": 62.51, "gamma": 76.06}, "sites": [["Ga", "2i", 0.0764, 0.3186, 0.1892], ["Ga", "2i", 0.1054, 0.1787, 0.7049], ["Ga", "2i", 0.401, 0.8149, 0.2957], ["Al", "2i", 0.4206, 0.6808, 0.8207], ["O", "2i", 0.0618, 0.6551, 0.0613], ["O", "2i", 0.1294, 0.9929, 0.248], ["O", "2i", 0.2335, 0.3286, 0.3884], ["O", "2i", 0.2851, 0.6709, 0.6145], ["O", "2i", 0.3706, 0.998, 0.7633], ["O", "2i", 0.4497, 0.352, 0.9365]], "relaxed_in": "r²SCAN", "starting_structure": "an ordered model of a disordered alloy, made by putting other elements into a structure from the Materials Project or the Crystallography Open Database and relaxing it with the learned potential PET-OMat"}, "values": {"host_band_gap_eV": 4.63, "stable_charges": null, "transition_levels": [{"charges": "+2/+1", "above_valence_band_eV": null, "below_conduction_band_eV": null}, {"charges": "+1/0", "above_valence_band_eV": 1.31, "below_conduction_band_eV": 3.32}, {"charges": "0/-2", "above_valence_band_eV": 3.18, "below_conduction_band_eV": 1.45}], "formation_energy_with_fermi_level_at_valence_band_top_eV": {"+2": null, "+1": 2.08, "0": 3.39, "-1": 6.62, "-2": 9.75}, "formation_energy_with_fermi_level_in_mid_gap_eV": 3.39, "growth_for_these_energies": {"favours_the_defect": "most", "chemical_potentials_from_elements_at_0_K_eV": {"O": -1.1}, "in_equilibrium_with": ["O₂ gas at 1000 K and 1 bar"]}, "opposite_growth": {"chemical_potentials_from_elements_at_0_K_eV": {"O": -3.36}, "in_equilibrium_with": ["solid Al₂O₃ from the Materials Project", "solid GaO from our own calculations"], "adds_to_formation_energy_eV": 2.26}, "unpaired_electrons": {"+2": 2, "+1": 1, "0": 0, "-2": 0}, "capture_of_a_carrier": {"charge_before": -2, "captures": "hole", "zero_phonon_line_eV": 3.13, "relaxation_energy_eV": null, "mean_phonon_energy_meV": null, "huang_rhys_factor": null, "classical_barrier_to_nonradiative_capture_eV": null, "emission_peak_if_radiative_eV": null, "emission_width_at_300_K_eV": null}}, "ground_state": {"method": "r²SCAN", "program": "our DFT code", "energy_above_hull_meV_per_atom": 3, "magnetic_order": "none"}, "notes_on_the_results": {"notes": ["Aligned by the mean electrostatic potential, HSE06's valence-band top lies 0.87 eV below r²SCAN's, and its conduction-band bottom 0.30 eV above r²SCAN's, whose gap is 3.46 eV with the supercell's settings. Unless it is said below, a deep level stays put while those edges move, so its depth changes by that edge's shift.", "The level (0/−2) takes more than one electron at once, but there the charge −1 lies 0.05 eV higher, so near that a negative U isn't shown.", "At a charge of −2, it has 4 Ga at 2.01 to 2.09 Å and 3 O at 2.36 Å, and one O atom has moved 0.9 Å away from it. At a charge of 0, it has 1 O at 1.47 Å. At a charge of +1, with one unpaired electron and 76% of the atoms' spin on two O, it has 1 O at 1.37 Å. At a charge of +2, with two unpaired electrons and 74% of the atoms' spin on two O, it has 1 O at 1.26 Å, and one Ga atom has moved 1.1 Å away from it.", "These energies put the crystal 3 meV per atom above its competing phases of other formulas, which is within the functional's error, so it is taken as level with them, which narrows the chemical potentials' range or fixes them. From its element at 0 K, whatever else that would form, it costs 1.10 eV less.", "Where a closed shell's last filled and first empty orbitals lay close in energy and were at least partly localised, our DFT code relaxed it in r²SCAN both without spin and as a triplet. For the charge of +2, where they lay 0.12 eV apart, the triplet was then relaxed in VASP too, and there it lies 0.49 eV lower than the closed shell, and so takes its place. No state with opposed spins and no net moment was sought.", "At a charge of −2 the defect can capture a hole from the valence-band top, which frees 3.13 eV. The energy that the atoms then give to phonons is uncertain, since before they move the captured carrier may lie partly in a band, so it isn't given, and nor is what follows from it. Any error in HSE06's gap passes into these energies. This capture is at the level (−1/−2), 3.13 eV above the valence-band top and 1.50 eV below the conduction-band bottom. That isn't among the levels above, since the state at a charge of −1 seems to miss being stable by 0.05 eV (which isn't settled) where it comes nearest. In that state, with one unpaired electron and 56% of the atoms' spin on one O, it has 3 Ga at 2.01 to 2.38 Å and 2 O at 2.13 Å. The hole is taken from its band's edge, though by this method it first traps itself in this crystal, by 0.68 eV, which would lower the zero-phonon line by as much.", "This method gives each carrier all of its band edge's move from r²SCAN to HSE06, or none of it, though a carrier may really take a part. Carriers that several atoms near the defect share are given none, which may leave the calculated state too low at a charge of +2 and +1. So the energy at a charge of +2 turns on that, and isn't settled. That leaves the list of stable charges and the level (+2/+1) unsettled.", "These numbers aren't settled, and are only for information. The charges that came out stable are +2, +1, 0 and −2. With the Fermi level at the valence-band top, the formation energy came out at 1.64 eV at a charge of +2. Counted from the valence-band top, the runs put the level (+2/+1) at 0.44 eV.", "By this method, the last hole at a charge of +2 is bound hardly more deeply, if at all, than one that traps itself in the perfect crystal, which gains 0.68 eV with its self-interaction avoided. So it may belong or pass to the host, and that charge may not be stable. Each charge's spin was chosen in PBEsol, unless a triplet was run as above, and at a k-point that splits degenerate levels, so a higher one may be the true one. Only its likeliest places were calculated, so a lower one may have been missed. Only the nearest neighbours are listed, so longer bonds may be left out. HSE06 often makes so wide a gap too narrow, by a few tenths of an eV or, in the widest, by over 2 eV, so levels may lie further from one edge or both than is given, and one just inside the true gap may be missed. The edges' error also passes into the formation energies of charged states, and of those with a shallow or localised carrier."]}, "run_times": {"this_property": ["Our DFT code, r²SCAN single point (20 atoms, 48 k-points): 13 s on 4 vCPUs (AMD EPYC).", "Our DFT code, HSE06 single point with band energies (20 atoms, 3×3×3 k-mesh, bands at 2 k-points): 47 s on 16 vCPUs (AMD EPYC).", "Our DFT code, r²SCAN single point with band energies (20 atoms, 100 k-points, bands at 4 k-points): 10 s on 16 vCPUs (AMD EPYC).", "Our DFT code, r²SCAN DFPT Γ-point phonons, permittivity and Born charges with their ground state (20 atoms, 48 k-points, further k-points of its own for the field's response): 53 s on 16 vCPUs (AMD EPYC).", "pydefect, finite-size charge corrections, 19 runs: 2 to 4 s each on 4 vCPUs, summing to 51 s.", "Our DFT code, r²SCAN relaxation of a supercell's atoms, to compare its spins, 2 runs (101 atoms, 1 k-point): 4.6 min (5 steps) and 22 min (spin-polarised, 28 steps) on 4 vCPUs (Intel Xeon).", "Its runs, timed or not, include those on the perfect crystal, and any on an element, but not those behind its hull of competing phases."]}}